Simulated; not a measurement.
{"molecule": "SnOBr", "what": "The cross section and rate for the ionisation of bromooxotin by electrons, with its polarisability, in the gas", "formula": "BrOSn", "about": "Each species is calculated as one molecule in vacuum, in its lowest form found. Molecules are chosen to fill series, and some have never been made.", "series": ["The ions of MOBr, in the gas", "The ions of Sn(O)X, in the gas", "The ions of SnOBrₙ, in the gas"], "method": {"structure": "The lowest form found of the neutral, a doublet, from starts that the learned potential OrbMol-v2 proposed. It was relaxed in ωB97X-D3(BJ), in PySCF.", "cross_section": "The binary-encounter-Bethe (BEB) model of Kim and Rudd (Phys. Rev. A 50, 3954), a formula with no fitted constant, on the binding and kinetic energies of Hartree–Fock orbitals from PySCF 2.15.1. Those are in def2-TZVP. The level with the largest share (89%) of the orbital that ωB97X-D3(BJ)'s ion lacks is moved to ωB97M-V's vertical ionisation energy, as is any that lies above that, and the others keep Hartree–Fock's energies, which are often too deep. The rates depend strongly on those levels, so they're rougher than the peak. It's the total over all the ions that a collision gives, but leaves out excitation followed by autoionisation. Orbitals of like energies are listed together. Atoms beyond Ne have that basis uncontracted, and SBKJC core potentials, after Huo and Kim (Chem. Phys. Lett. 319, 576). Ionisation from those cores is left out.", "on_G₀W₀'s_levels": "The same sum, on ωB97X-D3(BJ)'s orbitals in that basis, with their binding energies from PySCF's G₀W₀ (density-fitted, by analytic continuation), and with no level moved. Each estimates a band of the photoelectron spectrum, without spin–orbit coupling, though beyond about 20 eV a real band often breaks up into satellites. Levels that DFT puts deeper than 40 eV only keep DFT's energies, and are marked so. A level's make-up is Löwdin's, in the free atoms' orbitals. Each spin has levels of its own, which only roughly stand for the ion's multiplets.", "dipole_and_polarisability": "ωB97M-V without its VV10 term, in PySCF, with all electrons in x2c-TZVPPall and diffuse functions. The polarisability is the electronic part alone, from the dipole in small static fields."}, "checks_against_measurements": ["On 13 measured peak cross sections of main-group molecules (etchants, CO2 and halides of Si, Ga, Ge and Sn), BEB on Hartree–Fock's levels is off by a mean of 1.54 Å² (20.6%), and it misses the limits that were set beforehand (20% in values, 50% in their differences, and 85% of those with the right sign). Its mean signed error is -9.8%, and its largest is 3.71 Å². Its differences between related molecules are 38% off, and 10 of the 11 that are clearly not zero have the right sign. On those 13, BEB on G₀W₀'s levels is off by 22.7%, and misses the limits too. On 7 more (alcohols, oxides of nitrogen and C2H2), which are too few to judge, the two are off by 12.5% and 20.6%, or 16.1% and 19.5% with a rough value for SiMe4.", "The rates, and the cross sections away from the peak, aren't checked.", "On 240 measured photoelectron bands up to 20 eV, of 50 small closed-shell molecules with no metal (matched in order), G₀W₀ is off by a mean of 0.24 eV (1.6%) and at most 1.0 eV, which passes the limit of 3% that was set beforehand. On 58 measured first bands of closed shells, many with heavy atoms, G₀W₀ is off by a mean of 0.15 eV (1.3%) and at most 0.5 eV, which passes the limit of 3% that was set beforehand. Radicals' aren't checked.", "On 16 measured polarisabilities (of hydrides, halides, three metallocenes and OsO4), ωB97M-V is off by a mean of 0.31 Å³ (3.6%), which passes the limit of 6% that was set beforehand, as do its trends. It had no case like this one, so this counts as unchecked."], "vertical_ionisation_energy_eV": {"ωB97M-V": 10.01, "PBE0-D3(BJ)": 9.86, "r²SCAN-D4": 9.79, "B2GP-PLYP-D3(BJ)": 10.01, "CCSD(T)": 10.04}, "Hartree–Fock_orbitals_[binding_eV,kinetic_eV,electrons]": [[10.1, 18.4, 2, "moved to the ionisation energy"], [11.4, 18.9, 2], [11.5, 17.2, 2], [13.0, 34.6, 1], [13.0, 52.4, 1], [13.7, 32.7, 1], [14.5, 59.6, 1], [16.7, 27.5, 1], [17.2, 63.3, 1], [17.3, 36.4, 1], [27.7, 13.4, 2], [31.3, 73.2, 1], [35.9, 80.4, 1], [560.1, 794.7, 2]], "BEB_cross_section_Å²": {"12 eV": 0.498, "15 eV": 1.92, "20 eV": 4.16, "30 eV": 6.85, "50 eV": 8.72, "70 eV": 8.91, "100 eV": 8.42, "200 eV": 6.44, "500 eV": 3.68, "1000 eV": 2.2}, "its_peak": {"eV": 64, "Å²": 8.93}, "BEB_rate_coefficient_for_Maxwellian_electrons_m³_per_s": {"kT = 2 eV": {"value": 2.9e-16, "with_the_methods'_highest_and_lowest_ionisation_energies": [2.9e-16, 3.2e-16]}, "kT = 3 eV": {"value": 2.4e-15, "with_the_methods'_highest_and_lowest_ionisation_energies": [2.4e-15, 2.5e-15]}, "kT = 5 eV": {"value": 1.5e-14, "with_the_methods'_highest_and_lowest_ionisation_energies": [1.5e-14, 1.5e-14]}, "kT = 10 eV": {"value": 7.1e-14, "with_the_methods'_highest_and_lowest_ionisation_energies": [7.1e-14, 7.2e-14]}}, "on_G₀W₀'s_levels": {"G₀W₀_levels_[binding_eV,kinetic_eV,electrons,make-up]": [[10.1, 25.1, 1, "35% Br 4p, 24% Sn 5s"], [10.2, 22.1, 1, "38% Br 4p, 29% Sn 5s"], [10.8, 29.1, 1, "73% Br 4p, 26% O 2p"], [10.9, 20.9, 2, "88% Br 4p"], [11.0, 16.6, 1, "80% Br 4p"], [11.6, 43.3, 1, "65% O 2p, 21% Br 4p"], [12.1, 37.7, 1, "47% O 2p, 39% Br 4p"], [12.3, 55.3, 1, "86% O 2p"], [12.5, 41.4, 1, "52% O 2p, 33% Br 4p"], [14.1, 60.2, 1, "90% O 2p"], [15.5, 22.9, 1, "49% Sn 5s, 21% O 2p"], [15.8, 25.2, 1, "47% Sn 5s, 27% O 2p"], [23.8, 14.0, 2, "88% Br 4s"], [27.4, 74.5, 1, "85% O 2s"], [29.6, 79.6, 1, "88% O 2s"], [523.8, 794.0, 2, "100% O 1s", "DFT's"]], "BEB_cross_section_Å²": {"12 eV": 0.592, "15 eV": 2.22, "20 eV": 4.67, "30 eV": 7.6, "50 eV": 9.61, "70 eV": 9.8, "100 eV": 9.26, "200 eV": 7.06, "500 eV": 4.03, "1000 eV": 2.41}, "its_peak": {"eV": 64, "Å²": 9.83}, "BEB_rate_coefficient_for_Maxwellian_electrons_m³_per_s": {"kT = 2 eV": 3.3e-16, "kT = 3 eV": 2.7e-15, "kT = 5 eV": 1.7e-14, "kT = 10 eV": 7.9e-14}, "agreement": "Its first level, at 10.05 eV, is within 1% of ωB97M-V's vertical ionisation energy without its spin–orbit shift. Its peak is 10% above that on Hartree–Fock's levels, and its rate at kT = 3 eV is 14% above theirs."}, "in_ωB97M-V": {"dipole_moment_D": 3.17, "mean_polarisability_Å³": 10.1}, "atoms_in_ωB97X-D3(BJ)_Å": "Sn 0.000 0.000 0.000; O -1.760 -0.885 0.209; Br 0.865 -1.784 -1.501", "run_times": ["ωB97X-D3(BJ) relaxations of a neutral species, with its vibrations, and its single points in four functionals and with spin–orbit coupling, and its ions at that structure, its Hartree–Fock orbitals and its dipole in small fields, in PySCF (3 atoms): 291 s on 4 vCPUs (Intel Xeon).", "ωB97X-D3(BJ) single points of a neutral and its cation, with the neutral's Hartree–Fock orbitals and G0W0 levels, in PySCF (3 atoms): 55 s on 4 vCPUs (Intel Xeon)."]}